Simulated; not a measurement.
{"reaction": "WF5(OEt) → WF5 + OEt", "what": "Loss of OEt from ethoxopentafluorotungsten as a radical, in the gas", "ligands": {"OEt": "ethoxo"}, "about": "Each species is calculated as one uncharged molecule in vacuum, in its lowest form found, whatever its form in a real solid, liquid or vapour. Molecules are chosen to fill series, and some have never been made.", "series": ["Loss of X from WF5X as a radical, in the gas", "Loss of OEt from W(OEt)Z5 as a radical, in the gas"], "method": {"program": "The DFT code, in Gaussian basis sets, with all electrons and scalar relativity (X2C).", "structures": "Shapes, conformers and spins were searched with the learned potential OrbMol-v2. The lowest few of each spin were then relaxed in PBE0-D3(BJ), which also gave the harmonic vibrations. That used x2c-TZVPPall on C and H, and the energies' basis on other atoms.", "energies": "Single points on those structures, each with a search for lower electronic states, in x2c-TZVPPall (quadruple zeta from K on) with added diffuse functions, and with no counterpoise correction. Open shells are unrestricted, and so is a singlet where that lowers it. Each species has the spin that is lowest in ωB97M-V, which is the main method. ωB97M(2) is a double hybrid. Its second-order term can fail badly for a partly filled d shell, above all in the first row.", "CCSD(T)": "On restricted Hartree–Fock orbitals, in x2c-TZVPPall, plus MP2's change on going to x2c-QZVPPall with added diffuse functions. Hf to Hg instead have cc-pwCVTZ-PP and cc-pwCVQZ-PP, with core potentials. The valence is correlated, with any shells just under it, and the rest is frozen. It isn't extrapolated to a complete basis.", "thermal_terms": "An ideal gas at 1 bar, of rigid rotors with PBE0-D3(BJ)'s unscaled harmonic vibrations. The entropy of modes under about 100 cm⁻¹ is damped by Grimme's formula. Only one conformer counts, so entropies and free energies of floppy molecules are rough. All the methods share these terms, and the spin–orbit shift.", "charges_and_bond_orders": "Intrinsic charges and spin populations come from the DFT code's own form of intrinsic atomic orbitals, and bond orders are Wiberg–Mayer indices in similar orbitals.", "spin_orbit_coupling": "Its shift is that of self-consistent two-component PBE0, in a triple-zeta basis with spin–orbit core potentials on heavy atoms. A light degenerate radical has its first-order lowering instead, and a free F, Cl or Br atom has its hydride's shift plus that lowering (an atom's from the DFT code's built-in PBE atom)."}, "check_against_measurements": "This reaction counts as unchecked, as the check had too few cases like it. On 30 measured transition metals' bond enthalpies (nearly all to F, Cl or methyl, and none of them to Zr or Hf), ωB97M-V is off by a mean of 18 kJ/mol (4.8%), and passes the marks that were set beforehand.", "check_of_the_search": "Of 139 random reactions that were searched again, with 2.5 times the effort and other random starts, 0 of 263 species and 2 of 32 saddles came out over 4 kJ/mol lower. The largest fall in a barrier was 41 kJ/mol (13%). The reaction enthalpies moved by a mean of 0.1 kJ/mol (0.04%). That leaves out 1 whose repeat hadn't ended.", "doubts": ["Some of these results are doubtful; see the notes after them."], "products_less_reactants": {"enthalpy_at_298_K_kJ_per_mol": {"ωB97M-V": 362.1, "PBE0-D3(BJ)": 367.8, "r²SCAN-D4": 395.2, "ωB97M(2)": 388.8, "CCSD(T)": 395.5}, "agreement": "The 5 values agree on its sign. They span 33 kJ/mol, or 9% of ωB97M-V's.", "its_parts_kJ_per_mol": {"ωB97M-V electronic energy": 386.7, "spin–orbit shift": -8.1, "PBE0-D3(BJ) zero-point energy": -20.5, "heating to 298 K": 4.0}, "PBE0-D3(BJ)_entropy_at_298_K_J_per_mol_K": 201, "ωB97M-V_Gibbs_energy_at_1_bar_kJ_per_mol": {"298 K": 302, "500 K": 260, "700 K": 219}, "D3(BJ)_dispersion's_part_of_PBE0's_value_kJ_per_mol": 10.7}, "the_broken_bond_in_PBE0-D3(BJ)": {"ligand": "OEt", "distances_Å": {"W–O": 1.807}, "bond_order": 1.14, "relaxed_force_constant_N_per_m": 518, "ligand's_intrinsic_charge_e": -0.13, "ligand's_Bader_charge_e": -0.37, "electronic_energy_to_part_the_unrelaxed_fragments_kJ_per_mol": 501, "their_relaxation_afterwards_kJ_per_mol": {"the rest": -101, "the ligand": -8}}, "ceilings_on_the_rate": {"method": "A rough ceiling, as no path was searched: the equilibrium constant, times the rate at which the two products would rejoin if every collision of hard spheres 5 Å across did so, and at most kT/h. A barrier to rejoining, a change of spin or the need to line up makes the real rate lower, perhaps by powers of ten. It's the forward rate alone, in the high-pressure limit, so a small molecule at a reactor's pressure can be far slower, and a surface far faster. The rates aren't checked against measurements, and an error of 10 kJ/mol changes one 8-fold at 300 °C. The methods share their entropies, whose error can be tenfold too, and isn't in the spread.", "200 °C": {"log10_of_the_rate_per_s": {"ωB97M-V": -19.6, "PBE0-D3(BJ)": -20.2, "r²SCAN-D4": -23.2, "ωB97M(2)": -22.5, "CCSD(T)": -23.3}, "spread_across_methods_in_powers_of_ten": 3.7, "in_ωB97M-V": {"set_by": "the products' parting", "ΔH_kJ_per_mol": 361, "log10_of_the_prefactor_of_exp(−ΔH/RT)_per_s": 20.3}}, "300 °C": {"log10_of_the_rate_per_s": {"ωB97M-V": -12.6, "PBE0-D3(BJ)": -13.1, "r²SCAN-D4": -15.6, "ωB97M(2)": -15.0, "CCSD(T)": -15.6}, "spread_across_methods_in_powers_of_ten": 3.0, "in_ωB97M-V": {"set_by": "the products' parting", "ΔH_kJ_per_mol": 361, "log10_of_the_prefactor_of_exp(−ΔH/RT)_per_s": 20.3}}, "400 °C": {"log10_of_the_rate_per_s": {"ωB97M-V": -7.7, "PBE0-D3(BJ)": -8.2, "r²SCAN-D4": -10.3, "ωB97M(2)": -9.8, "CCSD(T)": -10.3}, "spread_across_methods_in_powers_of_ten": 2.6, "in_ωB97M-V": {"set_by": "the products' parting", "ΔH_kJ_per_mol": 360, "log10_of_the_prefactor_of_exp(−ΔH/RT)_per_s": 20.2}}}, "species": [{"species": "WF5(OEt)", "name": "ethoxopentafluorotungsten", "formula": "C2H5F5OW", "spin": "singlet", "starts_relaxed": {"by the learned potential": 32, "by DFT, until clearly higher": 3}, "in_PBE0-D3(BJ)": {"bonds_to_the_centre": [{"ligand": "F", "count": 3, "distances_Å": {"W–F": 1.857}, "bond_order": 0.75, "relaxed_force_constant_N_per_m": 429, "ligand's_intrinsic_charge_e": -0.46}, {"ligand": "F", "count": 2, "distances_Å": {"W–F": 1.843}, "bond_order": 0.78, "relaxed_force_constant_N_per_m": 479, "ligand's_intrinsic_charge_e": -0.44}, {"ligand": "OEt", "count": 1, "distances_Å": {"W–O": 1.807}, "bond_order": 1.14, "relaxed_force_constant_N_per_m": 518, "ligand's_intrinsic_charge_e": -0.13}], "angles_degrees": {"F–W–F": [86, 87, 88, 89, 91, 92, 174, 178], "F–W–O": [87, 92, 94, 95, 172]}, "centre's_charge_e": {"intrinsic": 2.38, "Bader": 3.49}, "dipole_moment_D": 5.03, "highest_filled_level_eV": -10.11, "orbital_gap_eV": 6.55, "zero_point_energy_kJ_per_mol": 217.5, "entropy_at_298_K_J_per_mol_K": 452, "strongest_harmonic_infrared_bands_[cm⁻¹,km/mol]": [[663, 151], [686, 492], [736, 133], [1157, 272], [1174, 130]], "atoms_Å": "W 0.000 0.000 0.000; F -0.092 0.788 1.680; F 0.078 -0.718 -1.695; F -1.841 -0.089 -0.097; F 1.838 0.213 -0.045; F -0.109 1.725 -0.655; C 1.842 -2.827 2.019; C 0.411 -2.348 2.014; O 0.149 -1.586 0.853; H 2.533 -1.984 1.996; H 2.041 -3.469 1.161; H 2.024 -3.400 2.929; H -0.296 -3.179 2.016; H 0.196 -1.702 2.869"}}, {"species": "WF5", "name": "tungsten pentafluoride", "formula": "F5W", "spin": "doublet", "⟨S²⟩_in_ωB97M-V": 0.752, "starts_relaxed": {"by the learned potential": 16, "by DFT, until clearly higher": 5}, "in_PBE0-D3(BJ)": {"bonds_to_the_centre": [{"ligand": "F", "count": 2, "distances_Å": {"W–F": 1.826}, "bond_order": 0.88, "relaxed_force_constant_N_per_m": 272, "ligand's_intrinsic_charge_e": -0.42}, {"ligand": "F", "count": 2, "distances_Å": {"W–F": 1.882}, "bond_order": 0.73, "relaxed_force_constant_N_per_m": 450, "ligand's_intrinsic_charge_e": -0.5}, {"ligand": "F", "count": 1, "distances_Å": {"W–F": 1.805}, "bond_order": 0.89, "relaxed_force_constant_N_per_m": 545, "ligand's_intrinsic_charge_e": -0.4}], "angles_degrees": {"F–W–F": [90, 109, 125, 126, 179]}, "centre's_charge_e": {"intrinsic": 2.25, "Bader": 3.08}, "centre's_intrinsic_spin_population": 0.84, "dipole_moment_D": 0.73, "highest_filled_level_eV": -6.92, "orbital_gap_eV": 3.11, "zero_point_energy_kJ_per_mol": 27.9, "entropy_at_298_K_J_per_mol_K": 373, "strongest_harmonic_infrared_bands_[cm⁻¹,km/mol]": [[194, 22], [647, 177], [663, 285], [748, 157], [760, 21]], "atoms_Å": "W 0.000 0.000 0.000; F -0.777 -0.632 -1.526; F -0.736 -1.440 0.963; F 1.660 -0.736 0.181; F 0.746 1.425 -0.978; F -0.762 1.170 1.144"}}, {"species": "OEt", "name": "ethoxyl radical", "formula": "C2H5O", "smiles": "CC[O]", "spin": "doublet", "⟨S²⟩_in_ωB97M-V": 0.754}], "notes_on_the_results": {"doubts": ["ωB97M-V's reaction energy is 33 kJ/mol below CCSD(T)'s 420 (both electronic), so the main value is unsure."]}, "run_times": ["search over shapes, conformers and spins, with the learned potential OrbMol-v2, 3 runs (6 to 14 atoms): 22 to 110 s each on 4 vCPUs (AMD EPYC).", "PBE0-D3(BJ) relaxations and vibrations, in the DFT code (14 atoms): 723 s on 8 vCPUs (AMD EPYC).", "single points in four functionals, with PBE0's charges and bond orders, in the DFT code (14 atoms): 134 s on 8 vCPUs (AMD EPYC).", "PBE0-D3(BJ) relaxations and vibrations, in the DFT code, 2 runs (6 to 8 atoms): 45 to 1,628 s each on 4 vCPUs (AMD EPYC).", "single points in four functionals, with PBE0's charges and bond orders, in the DFT code, 2 runs (6 to 8 atoms): 31 to 118 s each on 4 vCPUs (AMD EPYC).", "PBE0 single points without and with spin–orbit coupling, in the DFT code (14 atoms): 21 s on 8 vCPUs (AMD EPYC).", "CCSD(T) in a triple-zeta basis, and MP2 in a quadruple-zeta one, in the DFT code, 2 runs (6 to 14 atoms): 285 to 893 s each on 16 vCPUs (AMD EPYC).", "PBE0 single points without and with spin–orbit coupling, in the DFT code, 2 runs (6 to 8 atoms): 19 to 35 s each on 4 vCPUs (AMD EPYC).", "CCSD(T) in a triple-zeta basis, and MP2 in a quadruple-zeta one, in the DFT code (8 atoms): 27 s on 8 vCPUs (AMD EPYC).", "PBE0-D3(BJ) single points of the two unrelaxed fragments, in the DFT code (6 atoms): 40 s on 4 vCPUs (AMD EPYC)."]}